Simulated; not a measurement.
{"formula": "AgGa4Al3", "space_group": "C2/m", "property": "orbital make-up of the electronic states", "method": {"name": "r²SCAN, with Löwdin's projections of the states", "program": "our DFT code", "known_error": "In our tests on 61 crystals, our DFT code and VASP agreed within 0.05 eV on a centre and 1 point on a share nine times in ten, but another choice of orbitals often changes a share by 10 to 60% of itself, and typically moves a centre by 0.1 eV, or by 0.3 for an early metal's d and 0.7 for a metal's p."}, "notes": ["Our DFT code projects the states on free atoms' orbitals, made orthogonal by Löwdin's method, and our own script averages over energy, so counts and shares are approximate.", "A shell's centre is the mean energy of the middle 80% of its filled states, over all its element's atoms, and its marks are the means around their 10% and 90% points. Its count includes its share of the bonds, so a formally empty shell has one too.", "Energies are from the Fermi level, and states are counted down to −12 eV, or −17 for Ga 4s, Ga 4p and Al 3p. A shell may have gaps between its marks, so its centre is a mean and needn't be a level. Weight in a distant band can pull a mark far out, and the centre too.", "Densities of states are of both spins, and are converged to about 5%, except beside narrow peaks and in dips. Those at the Fermi level are averaged over about 0.1 eV, so beside a steep edge they take in its tail.", "The rest of the states lies in shells that aren't named, such as most elements' outer s, or in no orbital, as between the atoms. Most metals' empty p shells aren't projected on, so their neighbours' counts and shares take in part of that weight."], "caution": "The crystal's structure or ground state is in some doubt; see the notes after the results.", "values": {"filled_shells": {"Ag 4d": {"electrons_per_atom": 9.7, "centre_eV": -5.97, "lower_mark_eV": -7.0, "upper_mark_eV": -4.5}, "Ga 4s": {"electrons_per_atom": 1.2, "centre_eV": -5.66, "lower_mark_eV": -10.2, "upper_mark_eV": -1.2}, "Ga 4p": {"electrons_per_atom": 1.9, "centre_eV": -4.3, "lower_mark_eV": -9.1, "upper_mark_eV": -0.8}, "Al 3p": {"electrons_per_atom": 2.0, "centre_eV": -4.46, "lower_mark_eV": -9.1, "upper_mark_eV": -0.9}}, "states_at_the_fermi_level_per_eV_per_atom": 0.33, "mean_states_per_eV_per_atom_in_ranges_from_the_fermi_level": {"−1.5 to 0 eV": 0.33, "−0.3 to 0 eV": 0.32, "0 to 0.3 eV": 0.35, "0 to 1.5 eV": 0.37}, "shares_at_the_fermi_level_percent": {"Ga 4p": 38, "Al 3p": 25, "Ga 4s": 15, "Ag 4d": 3, "the rest": 19}, "states_at_the_fermi_level_per_eV_per_atom_of_its_element": {"Ag 4d": 0.073, "Ga 4s": 0.1, "Ga 4p": 0.25, "Al 3p": 0.22}}, "structure": {"cell": {"a": 20.428, "b": 2.906, "c": 4.754, "beta": 103.28}, "sites": [["Ag", "2a", 0, 0, 0], ["Ga", "4i", 0.1216, 0, 0.7837], ["Ga", "4i", 0.2526, 0, 0.7544], ["Al", "2d", 0, 0.5, 0.5], ["Al", "4i", 0.381, 0, 0.714]], "relaxed_in": "r²SCAN", "starting_structure": "a calculated one from the Alexandria database"}, "ground_state": {"method": "r²SCAN", "program": "our DFT code", "energy_above_hull_meV_per_atom": 106, "magnetic_order": "none"}, "notes_on_the_results": {"notes": ["Within 1.5 eV of the Fermi level the density of states, per eV and atom and averaged over about 0.1 eV, is highest (0.44) at the upper end of that range. Within 1.5 eV of the Fermi level it is lowest (0.32) at −0.40 eV.", "The remaining notes are on the crystal's structure and ground state.", "The crystal's relaxation moved far from the starting structure."]}, "run_times": {"this_property": ["Our DFT code, r²SCAN single point with density of states (8 atoms, 1,152 k-points, 7,406-point k-mesh for the density of states): 58 s on 16 vCPUs (AMD EPYC)."]}}